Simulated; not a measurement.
{"formula": "In2O3", "space_group": "R-3", "property": "spin–orbit splittings at the band edges", "method": {"name": "r²SCAN with spin–orbit coupling", "program": "dft", "known_error": "In our tests on 11 semiconductors with no atom heavier than tellurium, r²SCAN's split-off energies were typically 5% under the measured ones (in Carrier and Wei, arXiv:cond-mat/0403409), while its gaps are usually too narrow, and its spin splittings have had only one test against measurement (Sakano et al., arXiv:1205.3005)."}, "notes": ["The bands, and so the gap, were made self-consistent with spin–orbit coupling, with no atom moved.", "The crystal has an inversion, which with time reversal keeps every level twofold, so no band's spins are split.", "Coordinates of k are in the reciprocal axes of the conventional cell.", "The remaining notes are on the crystal's structure and ground state.", "The gap of an oxide of Zn, Cd, In or tetravalent Sn in r²SCAN is often half the real one."], "caution": "The crystal's structure or ground state is in some doubt; see the notes after the results.", "values": {"r²SCAN_gap_without_the_coupling_eV": 1.81, "r²SCAN_gap_with_the_coupling_eV": 1.81, "valence_top_at": "zone-boundary point k = (0, 0.5, 1)", "conduction_bottom_at": "Γ", "valence_spin_splitting_meV": 0, "valence_spin_splitting_coefficient_α_eV_Å": 0, "conduction_spin_splitting_meV": 0, "conduction_spin_splitting_coefficient_α_eV_Å": 0}, "measured": ["Measured on In2O3 (bixbyite, Ia-3): band gap 2.9 eV (direct).", "Measured on In2O3 (cubic bixbyite, Ia-3): band gap 2.7 eV (single crystal, photoemission)."], "structure": {"cell": {"a": 5.551, "c": 15.132}, "sites": [["In", "3a", 0, 0, 0], ["In", "3b", 0, 0, 0.5], ["In", "6c", 0, 0, 0.202], ["O", "18f", 0.0182, 0.3077, 0.0935]], "relaxed_in": "r²SCAN", "starting_structure": "a calculated one from the Alexandria database"}, "ground_state": {"method": "r²SCAN", "program": "dft", "energy_above_hull_meV_per_atom": 93, "magnetic_order": "none"}, "notes_on_the_results": {"notes": ["Without the coupling, neither edge is a threefold level that lies clear of the other bands, so no split-off energy is given.", "The remaining notes are on the crystal's structure and ground state.", "The crystal lies 93 meV per atom above another structure of this formula, a measured one (COD 2310009) in space group Ia-3."]}, "run_times": {"this_property": ["r²SCAN+SOC single point with band energies (10 atoms, 4×4×4 k-mesh, with a search for the band edges over many further k-points): 5 s on 16 vCPUs (AMD EPYC)."]}}